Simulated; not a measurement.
{"formula": "Li3Mg2NbO6", "space_group": "Fddd", "property": "orbital make-up of the electronic states", "method": {"name": "r²SCAN, with Löwdin's projections of the states", "program": "our DFT code", "known_error": "In our tests on 61 crystals, our DFT code and VASP agreed within 0.05 eV on a centre and 1 point on a share nine times in ten, but another choice of orbitals often changes a share by 10 to 60% of itself, and typically moves a centre by 0.1 eV, or by 0.3 for an early metal's d and 0.7 for a metal's p."}, "notes": ["Our DFT code projects the states on free atoms' orbitals, made orthogonal by Löwdin's method, and our own script averages over energy, so counts and shares are approximate.", "A shell's centre is the mean energy of the middle 80% of its filled states, over all its element's atoms, and its marks are the means around their 10% and 90% points. Its count includes its share of the bonds, so a formally empty shell has one too.", "What a shell has below the lowest energy that is counted, as in the 2s bands of N, O and F, is left out, so its count can be short.", "Energies are from the valence-band top, and states are counted down to −12 eV. A shell may have gaps between its marks, so its centre is a mean and needn't be a level. Weight in a distant band can pull a mark far out, and the centre too.", "The shares of the highest filled and the lowest empty state are means over any states that are degenerate with them. Those within 0.3 eV can differ, since a flatter band nearby can outweigh that state.", "The rest of the states lies in shells that aren't named, such as most elements' outer s, or in no orbital, as between the atoms. Most metals' empty p shells aren't projected on, so their neighbours' counts and shares take in part of that weight.", "The remaining notes are on the crystal's structure and ground state.", "In a wide-gap oxide of Ti, V, Nb, Ta, Mo or W, the gap in r²SCAN is typically 0 to 15% below the measured edge of absorption, by our tests."], "values": {"filled_shells": {"Nb 4d": {"electrons_per_atom": 2.6, "centre_eV": -3.52, "lower_mark_eV": -4.4, "upper_mark_eV": -2.1}, "O 2p": {"electrons_per_atom": 5.2, "centre_eV": -1.83, "lower_mark_eV": -3.9, "upper_mark_eV": -0.4}}, "shares_within_0.3_eV_of_the_valence_band_top_percent": {"O 2p": 98, "the rest": 2}, "shares_within_0.3_eV_of_the_conduction_band_bottom_percent": {"Nb 4d": 70, "O 2p": 22, "the rest": 8}, "shares_of_the_highest_filled_state_percent": {"O 2p": 99, "the rest": 1}, "shares_of_the_lowest_empty_state_percent": {"Nb 4d": 71, "O 2p": 19, "the rest": 10}}, "structure": {"origin_choice": 2, "cell": {"a": 5.792, "b": 8.802, "c": 17.392}, "sites": [["Li", "8a", 0.125, 0.125, 0.125], ["Li", "16g", 0.125, 0.125, 0.457], ["Mg", "16g", 0.125, 0.125, 0.2893], ["Nb", "8b", 0.125, 0.125, 0.625], ["O", "16f", 0.125, 0.3983, 0.125], ["O", "32h", 0.119, 0.3617, 0.9558]], "relaxed_in": "r²SCAN", "starting_structure": "a calculated one from the Open Quantum Materials Database"}, "ground_state": {"method": "r²SCAN", "program": "our DFT code", "energy_above_hull_meV_per_atom": 0, "magnetic_order": "none"}, "run_times": {"this_property": ["Our DFT code, r²SCAN single point with density of states (24 atoms, 6×6×6 k-mesh, 12×12×12 k-mesh for the density of states): 32 s on 16 vCPUs (Intel Xeon)."]}}